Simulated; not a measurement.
{"formula": "ZnSiP2", "space_group": "I-42d", "property": "effective masses", "method": {"name": "r²SCAN without spin–orbit coupling or phonons, as the bare bands' conductivity masses, averaged over each edge's carriers at 300 K", "program": "The DFT code and BoltzTraP2 26.3.1", "known_error": "In our tests against HSE06 with spin–orbit coupling, r²SCAN's mean masses were 8% off for the electrons of 12 semiconductors and 13% off for the holes of nine, which were mostly too light."}, "notes": ["A carrier's mass is the harmonic mean over directions.", "The distance to the next band is the least at one k-point, among the states within 0.1 eV of the edge.", "The remaining notes are on the crystal's structure and ground state.", "The gap in r²SCAN is typically 20 to 30% too narrow, by our tests."], "structure": {"cell": {"a": 5.377, "c": 10.466}, "sites": [["Zn", "4a", 0, 0, 0], ["Si", "4b", 0, 0, 0.5], ["P", "8d", 0.2668, 0.25, 0.125]], "relaxed_in": "r²SCAN", "starting_structure": "a calculated one from the Open Quantum Materials Database"}, "values": {"electron_mass_mₑ": 0.36, "electron_masses_by_direction_mₑ": {"in the ab plane": 0.29, "along c": 0.76}, "electron_density_of_states_mass_mₑ": 0.51, "effective_density_of_conduction_states_at_300_K_per_cm3": 9.2e+18, "conduction_bottom_at": "Γ", "distance_to_the_next_conduction_band_eV": 0.24, "hole_mass_mₑ": 0.46, "hole_masses_by_direction_mₑ": {"in the ab plane": 0.49, "along c": 0.42}, "hole_density_of_states_mass_mₑ": 0.52, "effective_density_of_valence_states_at_300_K_per_cm3": 9.3e+18, "valence_top_at": "Γ", "distance_to_the_next_valence_band_eV": 0.06}, "measured": ["Measured: electron mass 0.4 m_e (single crystal).", "Measured: electron mass 0.11 m_e.", "Measured: electron mass 0.11 m_e (300 K, Hall effect).", "Measured: hole mass 0.4 m_e (300 K, Hall effect).", "Measured: hole mass 0.4 m_e."], "ground_state": {"method": "r²SCAN", "program": "dft", "energy_above_hull_meV_per_atom": 0, "magnetic_order": "none"}, "run_times": {"this_property": ["r²SCAN single point with band energies, 2 runs (8 atoms, 75 k-points): 7 s (bands at 46 k-points) and 20 s (bands at 174 k-points) on 4 vCPUs (AMD EPYC).", "r²SCAN single point with band energies, 4 runs (8 atoms, 75 k-points): from 6 s (bands at 254 k-points) to 13 s (bands at 320 k-points) on 16 vCPUs, summing to 37 s.", "BoltzTraP2, band interpolation and Boltzmann transport (8 atoms, 7 bands, 694 irreducible k-points): 31 s on 4 vCPUs (AMD EPYC).", "Together these used 14 vCPU-minutes."]}}